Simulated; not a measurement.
{"formula": "TiZn2", "space_group": "Fd-3m", "property": "a calculation that gave no result", "of": {"calculation": "magnetocrystalline anisotropy", "settings": {"functional": "r2SCAN", "self-consistent": false}}, "method": {"name": "magnetocrystalline anisotropy, for the crystal as relaxed in r²SCAN", "program": "dft"}, "notes": ["The remaining notes are on the crystal's structure and ground state.", "r²SCAN can give a metal moments that are too large, or that the real one lacks, and can choose the wrong order."], "structure": {"origin_choice": 2, "cell": {"a": 7.077}, "sites": [["Ti", "8a", 0.125, 0.125, 0.125], ["Zn", "16d", 0.5, 0.5, 0.5]], "relaxed_in": "r²SCAN", "starting_structure": "a calculated one from the Open Quantum Materials Database"}, "ground_state": {"method": "r²SCAN", "program": "dft", "energy_above_hull_meV_per_atom": 0, "magnetic_order": "ferromagnetic"}, "notes_on_the_results": {"notes": ["No orbital moments are given, since the spins' response to spin–orbit coupling could not be solved. By its cubic symmetry the crystal has no anisotropy of second order."]}, "run_times": {"this_calculation": ["r²SCAN single point with force-theorem magnetic anisotropy, stopped by an error (6 atoms, 432 k-points, spin-polarised): 10 s on 16 vCPUs (AMD EPYC)."]}}